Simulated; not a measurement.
{"formula": "ScCo3B2", "space_group": "P6/mmm", "property": "phonon-limited electrical resistivity", "method": {"name": "An attempt at harmonic phonons and their coupling to the electrons by linear response in r²SCAN, without spin–orbit coupling, and then at the Boltzmann equation, whose result our own script scales to the converged plasma energy", "program": "dft", "known_error": "In our tests it gave 0.35 to 1.6 times the measured resistivities of 37 compounds, and typically 0.85 times."}, "notes": ["The remaining notes are on the crystal's structure and ground state.", "r²SCAN puts the magnetic metals Cr, Fe and Co too low in energy beside many of their compounds, so one that has been made can seem unstable, most of all where that element is among its competing phases.", "r²SCAN can give a metal moments that are too large, or that the real one lacks, and can choose the wrong order."], "caution": "Some of these results are doubtful; see the notes after them.", "structure": {"cell": {"a": 4.917, "c": 2.892}, "sites": [["Sc", "1a", 0, 0, 0], ["Co", "3g", 0.5, 0, 0.5], ["B", "2c", "1/3", "2/3", 0]], "relaxed_in": "r²SCAN", "starting_structure": "a measured one from the Crystallography Open Database"}, "values": {"resistivity_300K_microohm_cm": null}, "ground_state": {"method": "r²SCAN", "program": "dft", "energy_above_hull_meV_per_atom": 7, "magnetic_order": "antiferromagnetic"}, "notes_on_the_results": {"notes": ["No value is given. The ground state has moments, which a run in PBEsol didn't keep, and this calculation is of the crystal without them.", "The run's numbers follow all the same. They may be far off.", "The DFT code relaxed the crystal again in r²SCAN, where its volume is 0.7% smaller. Linear response gave its harmonic phonons and their coupling to the electrons, on a mesh that stands for a supercell 12 Å wide. The electrons' smearing of 0.4 eV, with which the phonons were calculated, can hide a weak charge-density wave. For the sums over the Fermi surface, the phonons and their coupling were interpolated onto a much denser mesh.", "By the Boltzmann equation, phonons give a perfect crystal 18.3 μΩ cm at 300 K, as the inverse of its mean conductivity. It is 60.3 in the plane of a and b, and 7.67 along c.", "Carriers, in r²SCAN: a plasma energy of 4.42 eV, 0.48 states per eV per atom at the Fermi level, and a root mean square speed of 0.39 × 10⁶ m/s. The plasma energy is a root mean square over directions. It is 2.41 in the plane of a and b, and 6.85 along c.", "Scattering: λ = 0.36, and λ_tr = 0.40 with each collision counted by how much it turns the current. Half of λ_tr comes from phonons under 21.9 meV. The lifetime, by Drude's formula, is 13.6 fs.", "In μΩ cm, the resistivity is 1207 λ_tr over the square of the plasma energy in eV, times 0.89 for how fully 300 K excites the phonons, and times 0.84 for the rest: the current favours the states that scatter least, and the bands change within kT of the Fermi level. With only the temperature and the phonons' excitation changed, as in Ziman's formula, it rises by 0.403% per K at 300 K, and falls to 2.19 μΩ cm at 77 K, where that formula errs high. Half of the resistivity at 77 K comes from phonons under 15.5 meV.", "The mean free path, weighted by the current, is 6.21 nm. A square wire 8 nm wide along c, the best of three directions at right angles, would have 9.84 μΩ cm, if its walls scatter every electron diffusely. Wires in other directions may differ: in our two tests on cubic metals, they gave up to 7% more in NiAl, and about twice as much in ReO₃.", "By Drude's formula, the resistivity is scaled from the plasma energy on the Fermi surface's mesh to the converged one. The mean free path isn't scaled, and its change with the mesh isn't given. With an eighth of the points on the mesh for the Fermi surface, the resistivity comes out 2% higher, and changes by up to 3% along single directions, and the wire's differs by 2%. The full mesh's density of states is within 3% of the converged one. The phonons' own mesh wasn't refined. At q = (0.5, 0, 0) and q = (0.5, 0, 0.5) in the reciprocal axes of the cell that is given, where a distortion would double the primitive cell, the phonons are merely interpolated, so an instability there could be missed."]}, "run_times": {"this_property": ["r²SCAN single point, 2 runs (6 atoms): 6 s (200 k-points) and 9 s (1,700 k-points) on 4 vCPUs (AMD EPYC).", "r²SCAN relaxation (6 atoms, 832 k-points, 6 steps): 9 s on 4 vCPUs (AMD EPYC).", "r²SCAN DFPT electron–phonon coupling with its ground state, Boltzmann resistivity and Eliashberg equations (6 atoms, 972 k-points, 36-point q-mesh, 18,432-point fine k- and q-mesh): 5.1 min on 60 vCPUs (Intel Xeon).", "Together these used 5.1 vCPU-hours."]}}